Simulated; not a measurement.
{"what": "The least recoil energy that knocks HfCl off a surface, as in sputtering and in the ion step of plasma atomic layer etching", "surface": "bare amorphous HfO₂, then modified (O replaced by 2 Cl: 3 in the cell, or 2.5 per nm²)", "kick": "It's given to the group HfCl, led by its Hf, with ligands that it shared with its neighbours, along the outward normal. All its atoms get the same velocity, whereas a real collision usually hits one. Of a recoil of the Hf alone, only 83% would be the motion of the group as a whole, so its threshold could be quite different.", "series": "Other records change the material, its ending, the modifier, its coverage, the kicked atoms or the angle.", "method": "Born–Oppenheimer molecular dynamics in plane-wave PAW DFT, with r²SCAN in VASP, a cutoff of 400 eV and no dipole correction. It has Γ alone, Gaussian smearing of 0.08 eV, whose free energy it follows, and the PAW files Cl, H, Hf_pv and O.", "search": "The kicked atoms are given one common velocity, and the rest start still, at 0 K. Velocity Verlet moves them on VASP's forces, with no thermostat and a time step that keeps each move under about 0.1 Å. As bonds stretch, the electrons are solved again from spin-polarised starts, and a lower state is taken. A trial near the threshold then goes back to about where that state became the lower. The energy that it still gains is added to the outward motion of the kicked atoms and their ligands. A trial ends once the leading atom has turned back, or has come clear, with whatever it carries, by 2.5 Å more than the covalent radii's sum and at least 4 Å, or by 0.8 Å less once it's over the whole slab and pulled by under 0.2 eV/Å. One that does neither in 1.6 ps or 700 steps, or that nears the slab's next image, counts as not leaving. One that is clear counts as leaving if it has energy to spare. That is its kinetic energy along the normal, less the binding that remains and the numerical drift of the total energy, of which a hot molecule, or one with atoms that weren't kicked, is charged only its rise's share. The binding comes from the slab and the fragment calculated apart, each neutral and as it stands. Kicks are tried until one that takes it off and one that doesn't lie within 6%. That assumes that a stronger kick never does less, which can fail where the atom runs into others or can take them with it. Where that seemed likely, a weaker kick was tried too.", "limits": "This is one site and one direction, and counts only the first flight. What leaves is taken to be neutral, and the electrons stay in their lowest state that was found. Their total spin is free to change, which a real flight may be too quick for, and would then cost more. There are no vibrations, which would spread the threshold, and no spin–orbit coupling, which would lower it for a heavy open-shell atom. It isn't the ion energy at which sputtering begins, since an ion passes on only part of its energy, and that has to be turned outwards.", "check_against_measurements": "Three thresholds in r²SCAN were checked against electron-beam damage. A threshold's largest part is the energy to free an atom, which was checked by 24 elements' cohesive energies, without zero-point or spin–orbit terms. In r²SCAN those are a mean of 0.36 eV (6%) off, and the differences between elements 0.51 eV (25%), of which 94% have the right sign. The three thresholds meet the marks that were set beforehand, and those differences miss theirs, of 20%. Neither check has a surface of this sort, so it's unchecked.", "slab": "Hf₂₈Cl₆H₆O₅₆, over 119 Å². The slab was cut from a glass that the learned potential PET-MAD-S 1.6 quenched from the melt, and that r²SCAN+rVV10 relaxed to zero stress. Its lower part is held, and carries three split water molecules. That potential placed the water, and annealed the slab, and r²SCAN+rVV10 then chose among several forms. Of the surface before its modification: This is one patch of 1.2 nm² of one glass, whose sites differ from each other and from other patches'. The modified layer is the lowest, in r²SCAN+rVV10 in our DFT code, of those that learned potentials proposed after 6,334 trial structures. A plasma leaves a layer that is less ordered, and often thicker. Its lattice is r²SCAN+rVV10's, from our DFT code. Its free atoms were relaxed in r²SCAN in VASP, to a largest force of 0.03 eV/Å.", "threshold_in_r²SCAN": {"eV": 18.8, "between_eV": [18.76, 19.79], "found": "where the spare energy vanishes, by interpolation", "the_Hf_leaves_just_above_it_as": "HfCl₄"}, "the_kicked_atoms": {"about": "In r²SCAN, before the kick. Bonds are judged by distance, up to 1.25 times the covalent radii's sum, but none is counted between a compound's cations, and only one for an H on a non-metal. Bader's charges scatter by about 0.1 e between like atoms.", "kicked_mass_Da": 213.9, "depth_of_the_Hf_under_the_highest_atom_Å": 3.63, "bonds_to_the_rest_Å": {"Hf–O": [1.96, 1.97, 2.01], "Hf–Cl": [2.6, 2.87, 2.87], "Cl–Hf": [2.62]}, "bonds_within_the_group_Å": {"Hf–Cl": [2.6]}, "in_the_way": "Going straight, a kicked Hf would pass 2.23 Å from Cl 92. They're 2.60 Å apart at rest, and their covalent radii sum to 2.77. That atom is carried off too.", "Bader_charges_e": {"the_kicked_Hf": 2.52, "the_whole_group": 1.86, "mean_of_the_atoms_that_hold_it": {"Cl": -0.68, "Hf": 2.62, "O": -1.27}}, "the_slab's_gap_on_these_k_points_eV": 4.4}, "frozen_removal_energy": {"about": "The energy to take the kicked atoms far away with every atom frozen, theirs and the slab's, as single points on the r²SCAN structure. The slab and the free atoms are each neutral, and each the lowest that a few starting spins led to. The other methods start from r²SCAN's electronic states, and only rVV10 has long-range dispersion. Nothing relaxes, so it's more than a desorption energy.", "eV": {"r²SCAN": 19.34, "r²SCAN+rVV10": 19.8, "PBEsol": 19.26, "RPBE": 16.76, "HSE06": 19.36}, "the_methods": "agree that it costs energy", "spread_eV": 3.04, "spread_%_of_r²SCAN's": 15.7, "moments_in_r²SCAN_μB": {"free HfCl": 1, "the slab that is left": 3.0}}, "trials_in_r²SCAN": [{"kick_eV": 18.76, "outcome": "HfCl₄ comes clear, but would fall back", "after_fs": 915, "steps_calculated": 319, "highest_rise_of_the_group's_centre_Å": 6.95, "binding_that_remains_eV": 0.02, "spare_eV": -0.07, "drift_of_the_total_energy_%_of_the_kick": 9.6}, {"kick_eV": 19.79, "outcome": "HfCl₄ leaves", "after_fs": 567, "steps_calculated": 204, "highest_rise_of_the_group's_centre_Å": 7.99, "binding_that_remains_eV": 0.01, "spare_eV": 2.14, "drift_of_the_total_energy_%_of_the_kick": 5.5}, {"kick_eV": 20.44, "outcome": "HfCl₄ leaves", "after_fs": 381, "steps_calculated": 143, "highest_rise_of_the_group's_centre_Å": 6.78, "binding_that_remains_eV": 0.02, "spare_eV": 2.41, "drift_of_the_total_energy_%_of_the_kick": 3.5}, {"kick_eV": 27.38, "outcome": "HfCl₄ leaves", "after_fs": 217, "steps_calculated": 108, "highest_rise_of_the_group's_centre_Å": 6.38, "kinetic_energy_along_the_normal_eV": 9.58, "binding_that_remains_eV": 0.06, "spare_eV": 9.23, "drift_of_the_total_energy_%_of_the_kick": 1.6}], "the_slowest_flight_that_left": {"about": "In r²SCAN, after the kick of 19.79 eV. The rise, the kinetic energy and the pull are along the normal, for the centre of mass of the kicked atoms with any ligands that hung on them, less any that have broken away. Their moment is that within the PAW spheres, which hold only part of it.", "columns": ["fs", "rise_Å", "kinetic_energy_eV", "the_cell's_potential_energy_eV", "pull_back_eV_per_Å", "moment_μB"], "rows": [[13.94, 0.57, 17.03, 2.48, 7.4, 0.0], [25.82, 1.01, 13.62, 5.14, 7.67, 0.0], [40.99, 1.51, 10.25, 7.57, 5.75, 0.0], [58.67, 2.01, 7.84, 9.22, 4.08, 0.0], [79.24, 2.52, 5.88, 10.22, 3.68, 0.0], [103.26, 3.03, 4.12, 10.91, 2.97, 0.0], [130.42, 3.51, 3.21, 12.32, 1.23, 0.0], [163.42, 4.02, 1.91, 13.25, 3.68, 0.0], [211.41, 4.51, 1.06, 13.75, -2.46, 0.0], [256.41, 5.02, 1.22, 13.76, 2.49, 0.0], [315.03, 5.51, 0.95, 12.45, -3.32, 0.0], [361.02, 6.01, 1.37, 11.55, 0.56, 0.0], [410.27, 6.52, 1.51, 11.65, -3.59, 0.0], [452.27, 7.03, 1.25, 12.73, 2.54, 0.0], [506.12, 7.51, 0.92, 12.5, 0.76, 0.0]], "hardest_pull_eV_per_Å": 7.88, "at_a_rise_of_Å": 0.84, "as_HfCl₄_comes_clear": {"angle_from_the_normal_deg": 11, "kinetic_energy_of_its_sideways_motion_eV": 0.09, "kinetic_energy_of_its_rotation_and_vibration_eV": 2.63, "kinetic_energy_of_the_slab_eV": 4.66, "largest_move_of_an_atom_of_the_slab_Å": 3.51}}, "tests_of_the_method": {"The frozen removal energy in r²SCAN on a shifted 2×2 mesh": {"eV": 19.35, "difference_eV": 0.01, "difference_%": 0.1}}, "structure": {"about": "In Å, with atoms counted from 0.", "cell": [[11.045, 0.0, 0.0], [-0.301, 10.819, 0.0], [0.0, 0.0, 27.5]], "symbols": ["O", "O", "O", "Hf", "Hf", "O", "O", "O", "Hf", "O", "Hf", "Hf", "O", "O", "O", "O", "O", "Hf", "O", "Hf", "Hf", "O", "O", "O", "O", "O", "O", "Hf", "O", "O", "Hf", "O", "Hf", "Hf", "O", "Hf", "O", "O", "O", "Hf", "O", "H", "H", "O", "H", "H", "O", "H", "H", "O", "Hf", "O", "O", "O", "O", "O", "Hf", "Hf", "O", "O", "Hf", "O", "O", "Hf", "O", "O", "O", "O", "Hf", "O", "Hf", "O", "Hf", "O", "O", "O", "O", "Hf", "O", "Hf", "Hf", "Hf", "O", "O", "O", "Hf", "O", "O", "O", "Hf", "Cl", "Cl", "Cl", "Cl", "Cl", "Cl"], "positions": [[4.261, 1.958, 4.916], [9.528, 8.735, 4.066], [10.165, 4.413, 4.75], [1.026, 4.792, 4.981], [-0.088, 9.996, 4.558], [4.146, 7.474, 2.655], [6.901, 8.256, 4.61], [1.971, 3.436, 3.627], [3.057, 7.979, 4.209], [5.046, 4.194, 6.951], [2.333, 1.742, 4.914], [5.618, 2.347, 6.356], [9.872, 0.572, 5.287], [7.57, 2.533, 5.751], [1.544, 9.102, 3.87], [0.983, 5.385, 6.872], [2.018, 6.307, 4.3], [8.725, 8.243, 5.782], [9.403, 6.454, 6.39], [8.717, 4.309, 6.109], [5.617, 9.168, 6.042], [10.53, 9.066, 6.431], [4.279, 2.08, 8.061], [5.564, 0.263, 6.567], [1.72, 0.124, 5.932], [3.958, 7.954, 6.117], [6.887, 7.56, 6.973], [8.797, 1.012, 6.78], [7.66, 9.826, 6.836], [9.74, 2.813, 7.216], [-0.152, 6.857, 7.828], [7.726, 4.499, 7.956], [0.732, 10.249, 7.7], [0.517, 3.438, 7.92], [1.548, 3.061, 6.13], [6.206, 5.764, 7.69], [1.466, 8.172, 7.661], [6.846, 1.814, 8.203], [5.192, 9.052, 8.168], [3.387, 7.977, 8.179], [6.962, 5.309, 5.578], [6.879, 6.044, 4.958], [6.892, 8.544, 3.691], [1.034, 0.885, 3.479], [0.503, 1.544, 3.021], [2.618, 3.776, 3.006], [4.565, 9.685, 4.312], [4.377, 10.627, 4.22], [3.936, 6.808, 2.0], [4.178, 6.138, 8.349], [4.053, 3.956, 8.797], [9.394, 8.098, 8.802], [9.953, 0.204, 8.259], [10.3, 5.044, 8.606], [5.79, 4.341, 9.604], [2.779, 10.182, 8.567], [5.173, 0.317, 8.661], [7.379, 8.692, 8.728], [0.984, 1.505, 8.35], [3.826, 2.846, 10.693], [7.406, 3.167, 9.592], [-0.048, 3.158, 10.212], [0.396, 6.857, 9.919], [4.519, 5.417, 13.157], [6.763, 6.865, 9.402], [0.417, 9.927, 9.705], [4.382, 0.145, 10.576], [6.694, 10.431, 9.486], [10.758, 1.082, 9.986], [8.285, 4.731, 10.778], [10.275, 5.146, 10.585], [8.827, 1.775, 10.324], [2.199, 10.058, 10.719], [2.075, 4.082, 9.204], [6.417, 1.771, 10.886], [7.862, 8.683, 10.886], [2.97, 8.107, 10.237], [10.139, 8.592, 10.751], [6.04, 6.405, 12.515], [7.474, 6.611, 11.226], [7.582, 10.988, 11.13], [4.736, 1.605, 11.906], [1.55, 1.245, 11.054], [9.567, 10.507, 11.31], [0.836, 5.022, 11.786], [1.884, 3.316, 11.111], [9.488, 6.822, 11.608], [3.368, 5.404, 11.518], [0.912, 8.636, 11.788], [1.907, 6.834, 11.408], [2.853, 3.093, 13.486], [2.815, 7.24, 13.704], [6.047, 3.408, 13.243], [6.386, 10.801, 13.245], [3.309, -0.174, 13.142], [4.703, 5.418, 15.538]], "held_atoms": [0, 1, 2, 3, 4, 5, 6, 7, 8, 9, 10, 11, 12, 13, 14, 15, 16, 17, 18, 19, 20, 21, 22, 23, 24, 25, 26, 27, 28, 29, 30, 31, 32, 33, 34, 35, 36, 37, 38, 39, 40, 41, 42, 43, 44, 45, 46, 47, 48], "kicked_atoms": [81, 94], "direction_of_the_kick": [0, 0, 1], "moves_of_over_0.2_Å_by_the_end_of_the_trial_at_19.79_eV": {"O 55": [0.08, 0.21, 0.09], "O 59": [-0.18, 0.25, -0.01], "Hf 63": [0.2, 1.67, 0.63], "O 65": [-0.13, -0.13, 0.08], "O 66": [0.34, -0.19, 0.07], "O 67": [0.31, 0.15, -0.11], "Hf 72": [0.29, 0.4, -0.2], "O 73": [0.01, 0.29, -0.08], "O 74": [0.27, 0.1, 0.28], "O 76": [-0.18, 0.17, 0.01], "O 78": [0.1, 0.47, 0.05], "Hf 80": [0.04, 0.23, 0.05], "Hf 81": [-0.03, -1.42, 8.41], "O 84": [0.38, 0.13, -0.01], "O 86": [0.1, -0.19, -0.09], "O 87": [-0.21, 2.27, 1.39], "O 88": [-0.36, -0.28, 0.4], "Hf 89": [-0.12, 0.25, 0.14], "Cl 90": [-0.43, -3.23, 6.85], "Cl 91": [2.8, 1.26, 1.7], "Cl 92": [-0.89, -4.86, 5.75], "Cl 93": [-1.64, -0.48, 9.31], "Cl 94": [2.47, 2.07, 5.87], "Cl 95": [-0.38, -0.58, -0.96]}}, "run_times": ["r²SCAN relaxation in VASP (96 atoms): 1,011 s on 16 vCPUs (Intel Xeon).", "single point in VASP (r²SCAN), 8 runs (91 to 96 atoms): 152 to 1,693 s each on 16 vCPUs (AMD EPYC, Intel Xeon).", "single points of a free atom or molecule in VASP, in several spin states (r²SCAN), 5 runs (2 to 5 atoms): 145 to 245 s each on 16 vCPUs (AMD EPYC, Intel Xeon).", "a leg of a r²SCAN trajectory in VASP, 20 runs (96 atoms): 1,453 to 5,026 s each on 16 vCPUs (AMD EPYC, Intel Xeon).", "single points in VASP (r²SCAN, r²SCAN+rVV10, PBEsol, RPBE), 2 runs (94 to 96 atoms): 348 to 959 s each on 16 vCPUs (AMD EPYC, Intel Xeon).", "single points of a free atom or molecule in VASP, in several spin states (r²SCAN, r²SCAN+rVV10, PBEsol, RPBE) (2 atoms): 221 s on 16 vCPUs (Intel Xeon).", "r²SCAN single point in VASP, with Bader's charges by critic2 (96 atoms): 220 s on 16 vCPUs (AMD EPYC).", "single points in VASP (r²SCAN, HSE06), 2 runs (94 to 96 atoms): 818 to 3,384 s each on 16 vCPUs (AMD EPYC).", "single points of a free atom or molecule in VASP, in several spin states (r²SCAN, HSE06) (2 atoms): 221 s on 16 vCPUs (AMD EPYC)."]}